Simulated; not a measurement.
{"formula": "MnNi4Pt", "space_group": "Cmmm", "property": "orbital make-up of the electronic states", "method": {"name": "r²SCAN, with Löwdin's projections of the states", "program": "our DFT code", "known_error": "In our tests on 61 crystals, our DFT code and VASP agreed within 0.05 eV on a centre and 1 point on a share nine times in ten, but another choice of orbitals often changes a share by 10 to 60% of itself, and typically moves a centre by 0.1 eV, or by 0.3 for an early metal's d and 0.7 for a metal's p."}, "notes": ["Our DFT code projects the states on free atoms' orbitals, made orthogonal by Löwdin's method, and our own script averages over energy, so counts and shares are approximate.", "A shell's centre is the mean energy of the middle 80% of its filled states, over all its element's atoms, and its marks are the means around their 10% and 90% points. Its count includes its share of the bonds, so a formally empty shell has one too.", "Energies are from the Fermi level, and states are counted down to −12 eV. A shell may have gaps between its marks, so its centre is a mean and needn't be a level. Weight in a distant band can pull a mark far out, and the centre too.", "Densities of states are of both spins, and are converged to about 5%, except beside narrow peaks and in dips. Those at the Fermi level are averaged over about 0.1 eV, so beside a steep edge they take in its tail.", "The rest of the states lies in shells that aren't named, such as most elements' outer s, or in no orbital, as between the atoms. Most metals' empty p shells aren't projected on, so their neighbours' counts and shares take in part of that weight.", "These states are calculated without spin–orbit coupling, which would split Pt 5d.", "The remaining notes are on the crystal's structure and ground state.", "r²SCAN can give a metal moments that are too large, or that the real one lacks, and can choose the wrong order."], "structure": {"cell": {"a": 3.64, "b": 10.742, "c": 3.654}, "sites": [["Mn", "2a", 0, 0, 0], ["Ni", "4i", 0, 0.3275, 0], ["Ni", "4j", 0, 0.1745, 0.5], ["Pt", "2c", 0.5, 0, 0.5]], "relaxed_in": "r²SCAN", "starting_structure": "a calculated one from the Alexandria database"}, "values": {"filled_shells": {"Mn 3d": {"electrons_per_atom": 5.6, "centre_eV": -2.75, "lower_mark_eV": -5.2, "upper_mark_eV": -0.9}, "Ni 3d": {"electrons_per_atom": 8.8, "centre_eV": -2.11, "lower_mark_eV": -4.1, "upper_mark_eV": -0.7}, "Pt 5d": {"electrons_per_atom": 9.1, "centre_eV": -3.97, "lower_mark_eV": -5.7, "upper_mark_eV": -1.2}}, "states_at_the_fermi_level_per_eV_per_atom": 0.67, "mean_states_per_eV_per_atom_in_ranges_from_the_fermi_level": {"−1.5 to 0 eV": 1.76, "−0.3 to 0 eV": 0.84, "0 to 0.3 eV": 0.62, "0 to 1.5 eV": 0.54}, "shares_at_the_fermi_level_percent": {"Ni 3d": 75, "Pt 5d": 7, "Mn 3d": 6, "the rest": 12}, "states_at_the_fermi_level_per_eV_per_atom_of_its_element": {"Mn 3d": 0.23, "Ni 3d": 0.76, "Pt 5d": 0.3}}, "ground_state": {"method": "r²SCAN", "program": "our DFT code", "energy_above_hull_meV_per_atom": 39, "magnetic_order": "ferromagnetic"}, "notes_on_the_results": {"notes": ["Within 1.5 eV of the Fermi level the density of states, per eV and atom and averaged over about 0.1 eV, is highest (2.60) at −1.25 eV. Within 1.5 eV of the Fermi level it is lowest (0.29) at +1.30 eV."]}, "run_times": {"this_property": ["Our DFT code, r²SCAN single point with density of states (6 atoms, 10×10×10 k-mesh, 6,498-point k-mesh for the density of states, spin-polarised): 68 s on 16 vCPUs (AMD EPYC)."]}}